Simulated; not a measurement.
{"formula": "SrCO3", "space_group": "Pnma", "property": "relaxed structure and ground state", "method": {"name": "PBE+D3", "program": "dft", "in_general": "The crystal is relaxed with density functional theory in a plane-wave PAW code, using PBE+D3, with spin. That is PBE, a GGA functional, with the D3(BJ) correction for dispersion forces. DFT starts from a learned potential's guess (PET-MAD or PET-OMat) where that lies near the starting structure, and from the starting structure too where the guess goes far. A few collinear magnetic orders are tried wherever a moment survives, and the relaxation keeps the starting symmetry unless such an order lowers it. All this is at 0 K, for perfectly ordered crystals, without zero-point energy, spin–orbit coupling or a Hubbard U."}, "structure": {"cell": {"a": 6.029, "b": 5.129, "c": 8.429}, "sites": [["Sr", "4c", 0.2433, 0.25, 0.0837], ["C", "4c", 0.086, 0.25, 0.741], ["O", "4c", 0.0957, 0.25, 0.5877], ["O", "8d", 0.0868, 0.0314, 0.8183]], "relaxed_in": "PBE+D3", "starting_structure": "a measured one from the Crystallography Open Database", "before_relaxation": {"space_group": "Pnma", "cell": {"a": 6.02, "b": 5.093, "c": 8.376}, "sites": [["Sr", "4c", 0.2417, 0.25, 0.0841], ["C", "4c", 0.08, 0.25, 0.742], ["O", "4c", 0.095, 0.25, 0.587], ["O", "8d", 0.088, 0.031, 0.819]]}}, "values": {"volume_Å3_per_atom": 13.03, "density_g_per_cm3": 3.76, "formation_energy_eV_per_atom": -2.357, "band_gap_eV": 4.5, "least_direct_gap_eV": 4.51, "magnetic_order": "none"}, "measured": ["Measured at an unlisted temperature: a = 6.020 Å, b = 5.093 Å and c = 8.376 Å (Pannhorst and Löhn, Zeitschrift für Kristallographie 131, 455, 1970; COD 9008198). The relaxed volume is 1.5% larger. In the measured cell, the relaxed fractional coordinates put every atom within 0.04 Å of its measured place."], "notes_on_the_results": {"notes": ["Relaxed SrCO₃: space group Pnma, 20 atoms in the primitive cell, 13.03 Å³ per atom, 3.76 g/cm³", "Neighbours: Sr has 9 O at 2.57 to 2.74 Å. C has 3 O (1 at 1.29 and 2 at 1.30 Å). O1 has 1 C at 1.29 Å and 3 Sr (1 at 2.57 and 2 at 2.74 Å). O2 has 1 C at 1.30 Å and 3 Sr (1 at 2.59, 1 at 2.65 and 1 at 2.67 Å). The shortest Sr–C distance is 3.04 Å.", "Formation energy: −2.357 eV per atom, from fcc Sr (space group Fm-3m), graphite (space group P6_3/mmc) and O₂ molecules.", "Magnetism: no moments survive from a start with parallel spins.", "Band gap (PBE+D3): 4.50 eV, indirect, from the zone-boundary point k = (0.5, 0, 0) to Γ. The least direct gap is 4.51 eV, at Γ. Here k is in the reciprocal axes of the conventional cell."]}, "run_times": {"this_calculation": ["PBE+D3 single point, 2 runs (20 atoms): 9 s (150 k-points) and 25 s (36 k-points, spin-polarised) on 4 vCPUs.", "PBE+D3 relaxation (20 atoms, 36 k-points, 7 steps): 18 s on 4 vCPUs (AMD EPYC).", "PBE+D3 single point with band energies, 2 runs (20 atoms, 36 k-points): 5 s (bands at 15 k-points) and 16 s (bands at 71 k-points) on 4 vCPUs (AMD EPYC).", "s-dftd3, D3 dispersion energies at several volumes (20 atoms): 1 s on 4 vCPUs (Intel Xeon).", "Together these used 4.9 vCPU-minutes."]}}